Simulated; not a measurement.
{"formula": "MgCd3Te4", "space_group": "Amm2", "property": "dielectric response", "method": {"name": "r²SCAN perturbation theory for the field, and r²SCAN+rVV10 finite displacements for the vibrations, at 0 K", "program": "dft", "known_error": "In our tests against measurements, in r²SCAN, electronic permittivities of main-group and closed-shell compounds were typically 4% too high (65 crystals), and static ones under 20 were 4% off (85, mostly measured at room temperature)."}, "notes": ["The indices and the reflectance, at normal incidence, hold well below the gap and above the vibrations, and the polarisability is by Clausius and Mossotti's relation. A single permittivity is a mean over directions, and the single index and the reflectance follow from the mean electronic permittivity. The principal indices are listed lowest first, and the birefringence is their spread.", "Tensors have x along a and y in the plane of a and b, and a Born tensor is that of the atom at its site's listed position, with a row for each direction of the field. An element's sites are numbered in the structure's order.", "The listed frequencies are harmonic, at Γ and transverse, with each degenerate set given once. Stability away from Γ wasn't calculated.", "The static permittivity is for a cell that keeps its shape, so it leaves out any part from a piezoelectric strain.", "The values leave out spin–orbit coupling.", "The remaining notes are on the crystal's structure and ground state.", "The gap in r²SCAN+rVV10 is typically 20 to 30% too narrow, by our tests.", "With spin–orbit coupling a gap in r²SCAN+rVV10 is usually too narrow, so it needn't be nearer the real one than the gap without."], "structure": {"cell": {"a": 4.599, "b": 9.188, "c": 12.984}, "sites": [["Mg", "2a", 0, 0, 0], ["Cd", "2a", 0, 0, 0.4982], ["Cd", "4e", 0.5, 0.2489, 0.2491], ["Te", "2b", 0.5, 0, 0.1213], ["Te", "2b", 0.5, 0, 0.6239], ["Te", "4d", 0, 0.247, 0.8753]], "relaxed_in": "r²SCAN+rVV10", "starting_structure": "a calculated one, made by putting other elements into a structure from the Materials Project or the Crystallography Open Database and relaxing it with the learned potential PET-OMat"}, "values": {"static_permittivity": 9.49, "electronic_permittivity": 6.71, "ionic_permittivity": 2.78, "refractive_index": 2.59, "principal_refractive_indices": [2.589, 2.59, 2.593], "birefringence": 0.004, "reflectance_below_the_gap": 0.196, "electronic_polarisability_Å3_per_formula_unit": 42.9, "static_permittivity_tensor": [[9.52, 0, 0], [0, 9.48, 0], [0, 0, 9.46]], "electronic_permittivity_tensor": [[6.72, 0, 0], [0, 6.7, 0], [0, 0, 6.71]], "born_charges_e": [{"site": "Mg", "mean": 1.93, "tensor": [[1.83, 0, 0], [0, 1.97, 0], [0, 0, 2.01]]}, {"site": "Cd1", "mean": 2.17, "tensor": [[2.22, 0, 0], [0, 2.08, 0], [0, 0, 2.22]]}, {"site": "Cd2", "mean": 2.19, "tensor": [[2.22, 0, 0], [0, 2.22, -0.1], [0, -0.09, 2.13]]}, {"site": "Te1", "mean": -2.04, "tensor": [[-1.93, 0, 0], [0, -2.14, 0], [0, 0, -2.05]]}, {"site": "Te2", "mean": -2.2, "tensor": [[-2.2, 0, 0], [0, -2.21, 0], [0, 0, -2.2]]}, {"site": "Te3", "mean": -2.12, "tensor": [[-2.18, 0, 0], [0, -2.07, -0.07], [0, -0.07, -2.12]]}], "infrared_active_frequencies_cm-1": [27, 29, 30, 38, 41, 109, 115, 128, 135, 141, 141, 141, 144, 145, 147, 148, 244, 250, 255], "permittivity_that_each_adds": [0.0, 0.0, 0.02, 0.03, 0.05, 0.0, 0.03, 0.0, 0.16, 0.71, 0.68, 0.56, 0.0, 0.0, 0.0, 0.0, 0.17, 0.19, 0.18], "other_optical_frequencies_cm-1": [27, 143], "highest_polar_longitudinal_frequency_cm-1": 267}, "ground_state": {"method": "r²SCAN+rVV10", "program": "dft", "energy_above_hull_meV_per_atom": 2, "magnetic_order": "none"}, "notes_on_the_results": {"notes": ["Of the 2.78 that the ions add to the mean permittivity, 0.71 comes from the vibration at 141 cm⁻¹ (kinetic energy 50% Cd and 50% Te), 0.68 from that at 141 cm⁻¹ (50% Cd and 50% Te) and 0.56 from that at 141 cm⁻¹ (50% Cd and 50% Te). The lowest vibration that adds 0.1 or more is at 135 cm⁻¹ (76% Cd and 24% Te), and adds 0.16. The polar vibrations' mean frequency, weighted by what each adds and taken over inverse squares, is 151 cm⁻¹. That leaves out those under 109 cm⁻¹, which together add only 0.10.", "The lowest optical vibration's kinetic energy is 50% Cd and 49% Te, and the highest one's 91% Mg."]}, "run_times": {"this_property": ["r²SCAN+rVV10 finite-difference Γ-point phonons with their ground state (8 atoms, 54 k-points): 4.1 min on 16 vCPUs (AMD EPYC).", "r²SCAN DFPT permittivity and Born charges with their ground state (8 atoms, 54 k-points, 360-point k-mesh for the field's response in a reduced basis): 2.7 min on 16 vCPUs (AMD EPYC).", "Together these used 1.8 vCPU-hours."]}}